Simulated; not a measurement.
{"series": "As on In's site in InP, at each charge, as a scatterer of heat", "what_changes": "the charge", "about": "These values are gathered from the members' own records, and the series may have further members that aren't given here. A pair of members is compared in the methods that have both. The methods disagree on it if two put it in opposite orders, each by more than any stated margin, and it's otherwise too close to tell if one is within that margin. Signs are counted likewise. A percentage is null where the mean size is within the margin. Agreement between methods doesn't show that they're right.", "quantities": [{"quantity": "the thermal resistivity that 1e20 defects per cm³ add at 300 K, in m K/kW", "methods_and_checks": ["Each value is from VASP's force constants in that method, our T-matrix for one defect, and phono3py's Boltzmann equation, with our own sum over the three lowest branches. HSE06 and PBEsol take part of their force constants from r²SCAN, so the three aren't independent. Scattering by free carriers is left out, and for dopants that give them the measured added resistivity is typically four times r²SCAN's. For other impurities r²SCAN's is typically off by a factor of 1.6, either way. Both missed our pass mark of 1.5. Defects nearly always lower the conductivity, so the tally of signs says little here."], "members": [{"member": "a charge of +2", "r²SCAN": 14.7, "HSE06": 13.7, "PBEsol": 15.5}, {"member": "a charge of +1", "r²SCAN": 35.9, "HSE06": 35.1, "PBEsol": 30.5}, {"member": "a charge of 0", "r²SCAN": 45.2, "HSE06": 45.5, "PBEsol": 45.7}], "agreement": {"all methods": {"on_each_member's_sign": {"agree": 3, "disagree": 0}, "on_each_pair's_order": {"agree": 3, "disagree": 0}}, "HSE06 against r²SCAN": {"on_each_member's_sign": {"agree": 3, "disagree": 0}, "on_each_pair's_order": {"agree": 3, "disagree": 0}, "mean_difference": -0.5, "mean_absolute_difference_as_percent_of_the_mean_size": 2.2, "mean_absolute_difference_in_changes_between_members_as_percent_of_their_mean_size": 4.3}, "PBEsol against r²SCAN": {"on_each_member's_sign": {"agree": 3, "disagree": 0}, "on_each_pair's_order": {"agree": 3, "disagree": 0}, "mean_difference": -1.37, "mean_absolute_difference_as_percent_of_the_mean_size": 7.0, "mean_absolute_difference_in_changes_between_members_as_percent_of_their_mean_size": 20.3}}}, {"quantity": "the fall in the conductivity, as a mean over directions, at 300 K with 1e20 defects per cm³, in per cent", "methods_and_checks": ["Each value is from VASP's force constants in that method, our T-matrix for one defect, and phono3py's Boltzmann equation, with our own sum over the three lowest branches. HSE06 and PBEsol take part of their force constants from r²SCAN, so the three aren't independent. Scattering by free carriers is left out, and for dopants that give them the measured added resistivity is typically four times r²SCAN's. For other impurities r²SCAN's is typically off by a factor of 1.6, either way. Both missed our pass mark of 1.5. Defects nearly always lower the conductivity, so the tally of signs says little here."], "members": [{"member": "a charge of +2", "r²SCAN": 48.3, "HSE06": 49.0, "PBEsol": 44.8}, {"member": "a charge of +1", "r²SCAN": 69.5, "HSE06": 71.1, "PBEsol": 61.6}, {"member": "a charge of 0", "r²SCAN": 74.1, "HSE06": 76.1, "PBEsol": 70.6}], "agreement": {"margin": 1.0, "all methods": {"on_each_member's_sign": {"agree": 3, "disagree": 0}, "on_each_pair's_order": {"agree": 3, "disagree": 0}}, "HSE06 against r²SCAN": {"on_each_member's_sign": {"agree": 3, "disagree": 0}, "on_each_pair's_order": {"agree": 3, "disagree": 0}, "mean_difference": 1.43, "mean_absolute_difference_as_percent_of_the_mean_size": 2.2, "mean_absolute_difference_in_changes_between_members_as_percent_of_their_mean_size": 5.0}, "PBEsol against r²SCAN": {"on_each_member's_sign": {"agree": 3, "disagree": 0}, "on_each_pair's_order": {"agree": 3, "disagree": 0}, "mean_difference": -4.97, "mean_absolute_difference_as_percent_of_the_mean_size": 7.8, "mean_absolute_difference_in_changes_between_members_as_percent_of_their_mean_size": 17.1}}}, {"quantity": "the guest's mean stiffness against being moved alone, as a change in per cent from that of the atom that it replaces", "methods_and_checks": ["Each value is from VASP's force constants in that method, our T-matrix for one defect, and phono3py's Boltzmann equation, with our own sum over the three lowest branches. HSE06 and PBEsol take part of their force constants from r²SCAN, so the three aren't independent. Scattering by free carriers is left out, and for dopants that give them the measured added resistivity is typically four times r²SCAN's. For other impurities r²SCAN's is typically off by a factor of 1.6, either way. Both missed our pass mark of 1.5."], "members": [{"member": "a charge of +2", "r²SCAN": 19.0, "HSE06": 29.0, "PBEsol": 19.0}, {"member": "a charge of +1", "r²SCAN": -10.0, "HSE06": -2.0, "PBEsol": -4.0}, {"member": "a charge of 0", "r²SCAN": -22.0, "HSE06": -17.0, "PBEsol": -16.0}], "agreement": {"margin": 2.0, "all methods": {"on_each_member's_sign": {"agree": 2, "disagree": 0, "too_close_to_tell": 1}, "on_each_pair's_order": {"agree": 3, "disagree": 0}}, "HSE06 against r²SCAN": {"on_each_member's_sign": {"agree": 2, "disagree": 0, "too_close_to_tell": 1}, "on_each_pair's_order": {"agree": 3, "disagree": 0}, "mean_difference": 7.67, "mean_absolute_difference_as_percent_of_the_mean_size": 45.1, "mean_absolute_difference_in_changes_between_members_as_percent_of_their_mean_size": 12.2}, "PBEsol against r²SCAN": {"on_each_member's_sign": {"agree": 3, "disagree": 0}, "on_each_pair's_order": {"agree": 3, "disagree": 0}, "mean_difference": 4.0, "mean_absolute_difference_as_percent_of_the_mean_size": 23.5, "mean_absolute_difference_in_changes_between_members_as_percent_of_their_mean_size": 14.6}}}]}